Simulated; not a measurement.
{"formula": "Pb2Sb2Te5", "space_group": "P-3m1", "property": "one free layer's structure and bands, and the energy to peel it off the crystal", "method": {"name": "r²SCAN+rVV10, with HSE06 for the gap that is marked so", "program": "dft", "known_error": "In our tests its exfoliation energies lay within the wide scatter of measurements for three crystals and 35% under the one measurement for a fourth, the gaps of 11 monolayers were on average a fifth narrower than tunnelling spectra give on a substrate (which itself narrows them), and the ionisation energies of three dichalcogenides were within 0.15 eV of the usual values on a substrate, so that with the narrow gaps their affinities came out 0.4 to 0.6 eV too large, while wide-gap BN's ionisation energy was 1.5 eV too small. Those tests were all without HSE06."}, "notes": ["The layer's other figures leave out spin–orbit coupling.", "The shortest contact between the crystal's layers is Te–Te.", "The layer was relaxed with about 14 Å of vacuum between its images, keeping its symmetry, and wasn't tested for distortions or unstable vibrations. Its cell is converged to about 0.3% by its stress, with any steps made between relaxations in fixed cells.", "The space group and the ground state are the bulk crystal's, as are the sizes of the errors in the later notes, though their warnings about the method hold for the layer too.", "The remaining notes are on the crystal's structure and ground state.", "Without spin–orbit coupling, the gap in r²SCAN+rVV10 of a compound of Pb, Bi or Po can be far wider than the real one, as it is in PbTe and Bi₂Te₃.", "With spin–orbit coupling a gap in r²SCAN+rVV10 is usually too narrow, so it needn't be nearer the real one than the gap without."], "caution": "Some of these results are doubtful; see the notes after them.", "values": {"exfoliation_energy_meV_per_Å2": 19.8, "exfoliation_energy_meV_per_atom": 37, "layer_band_gap_eV": 1.0, "layer_gap_is_direct": null, "layer_least_direct_gap_eV": 1.05, "layer_least_direct_gap_at": "a point 0.1 of the way from Γ to M", "layer_band_gap_hse06_eV": 1.12, "layer_band_gap_with_spin_orbit_eV": 0.48, "layer_ionisation_energy_eV": 5.26, "layer_electron_affinity_eV": 4.26, "layer_magnetic_order": "none", "layer_thickness_between_outermost_nuclei_Å": 14.98, "layer_strain_when_freed_percent": -0.4, "layer_spacing_in_the_crystal_Å": 17.82, "shortest_contact_between_layers_Å": 3.84}, "structure": {"free_layer": {"layer_group_in_its_standard_setting": "p-3m1", "cell": {"a": 4.394, "b": 4.394, "gamma": 120.0}, "columns": ["element", "x", "y", "height_Å"], "atoms": [["Pb", 0.3333, 0.6667, -1.978], ["Pb", 0.6667, 0.3333, 1.978], ["Sb", 0.0, 0.0, -5.88], ["Sb", 0.0, 0.0, 5.88], ["Te", 0.3333, 0.6667, -7.489], ["Te", 0.6667, 0.3333, -3.935], ["Te", 0.0, 0.0, 0.0], ["Te", 0.3333, 0.6667, 3.935], ["Te", 0.6667, 0.3333, 7.489]], "relaxed_in": "r²SCAN+rVV10"}, "bulk_crystal": {"cell": {"a": 4.412, "c": 17.816}, "sites": [["Pb", "2d", "1/3", "2/3", 0.1106], ["Sb", "2c", 0, 0, 0.3288], ["Te", "1a", 0, 0, 0], ["Te", "2d", "1/3", "2/3", 0.4193], ["Te", "2d", "1/3", "2/3", 0.7796]], "relaxed_in": "r²SCAN+rVV10", "starting_structure": "a calculated one, made by putting other elements into a structure from the Materials Project or the Crystallography Open Database and relaxing it with the learned potential PET-OMat"}}, "ground_state": {"method": "r²SCAN+rVV10", "program": "dft", "energy_above_hull_meV_per_atom": 10, "magnetic_order": "none"}, "notes_on_the_results": {"notes": ["The layer's gap comes out indirect, with its valence top at a point 0.1 of the way from Γ to K and its conduction bottom at Γ, but by under 0.1 eV, too little for the method to settle.", "In HSE06, by the DFT code, at the same positions and without spin–orbit coupling, the layer's gap is 1.12 eV, direct or nearly so. The crystal's gap in HSE06 is 0.69 eV.", "In the DFT code's r²SCAN+rVV10, the layer's gap is 0.48 eV with spin–orbit coupling and 1.00 eV without. The gaps alone don't show whether it has inverted the bands."]}, "run_times": {"this_property": ["r²SCAN+rVV10 single point, 7 runs (9 atoms): from 8 s to 22 s (both of those: 147 k-points) on 4 vCPUs, summing to 88 s.", "r²SCAN+rVV10 single point (9 atoms, 147 k-points): 16 s on 16 vCPUs (Intel Xeon).", "r²SCAN+rVV10 relaxation in a fixed cell, 3 runs (9 atoms, 49 k-points, cell with vacuum): from 6 s (4 steps) to 7 s (5 steps) on 16 vCPUs, summing to 20 s.", "r²SCAN+rVV10 single point with band energies, 10 runs (9 atoms, cell with vacuum): from 10 s (27 k-points, bands at 15 k-points) to 19 s (27 k-points, bands at 17 k-points) on 4 vCPUs, summing to 2.5 min.", "r²SCAN+rVV10 single point with band energies, 2 runs (9 atoms, 36 k-points, bands at 30 k-points, cell with vacuum): 8 to 13 s each on 16 vCPUs.", "HSE06 single point with band energies (9 atoms, 36 k-points, bands at 5 k-points, cell with vacuum): 44 s on 16 vCPUs (Intel Xeon).", "HSE06 single point with band energies (9 atoms, 72 k-points, bands at 4 k-points): 39 s on 16 vCPUs (AMD EPYC).", "r²SCAN+rVV10+SOC single point with band energies, 2 runs (9 atoms, 25 k-points, cell with vacuum): 10 s (with a search for the band edges over many further k-points) and 13 s (bands at 11 k-points) on 16 vCPUs.", "Together these used 59 vCPU-minutes."]}}